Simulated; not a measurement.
{"formula": "SrCa5Au6", "space_group": "Cmmm", "property": "optical response and colour of a metal", "method": {"name": "r²SCAN", "program": "dft", "known_error": "In our tests on 21 metals, its reflectance near 633 nm missed the measured one by 4 percentage points in the median, but by 19 to 28 in copper, TiN and AuAl₂, and in an earlier test by 38 in VN."}, "notes": ["The spectrum is that of independent particles, without local fields or spin–orbit coupling. The free electrons' damping isn't calculated, but taken as 0.1 eV. The transitions between bands are smeared by 0.1 eV, and their lifetimes, which would smooth peaks and dips, are left out.", "A reflectance is a flat surface's at normal incidence, and the colour is that of its mirror reflection in daylight. They and ε are means over polarisations. The film is free-standing and has that mean ε, and the sunlight is AM1.5G. The sphere is far smaller than the wavelength, and a value for a range is a mean over photon energy. The dip is the lowest clear local minimum from 390 to 750 nm, and its place is only rough.", "r²SCAN puts the filled d bands of Au too high, so any transitions from them begin too low, in a true metal by some tenths of an eV.", "The lowest plasmon is taken as the first energy at which ε₁ rises through zero with an ε₂ under 2, or under 5 if that zero is sharp. The strongest peak of energy loss can lie far higher. Over 8 eV ε₁ often grazes zero, so the plasmon can be many eV wide, and another zero could have counted. Its energy hasn't been tested against measurement."], "values": {"unscreened_plasma_energy_of_free_electrons_eV": 6.01, "least_unscreened_plasma_energy_over_polarisations_eV": 5.9, "polarisation_of_plasmon_and_onset": "none, as they are those of the mean ε", "lowest_plasmon_eV": 10.77, "interband_onset_eV": null, "reflectance_percent": {"450 nm": 44, "550 nm": 35, "633 nm": 60, "650 nm": 64}, "permittivity_at_633_nm": {"ε1": -4.4, "ε2": 3.9}, "dip_in_reflectance": {"wavelength_nm": 510, "reflectance_percent": 30}, "interband_ε2": {"0.5 eV": 13, "0.75 eV": 5.0, "1 eV": 3.6, "1.25 eV": 3.3, "1.5 eV": 3.2, "2 eV": 3.5, "3 eV": 6.8, "5 eV": 5.6}, "plasmonic_quality_−ε1/ε2_at_633_nm": 1.1, "colour_CIELAB": {"L*": 69, "a*": 22, "b*": -2, "C*": 22}, "sunlight_absorbed_by_an_opaque_piece_percent": 32, "daylight_through_a_10_nm_film_percent": 61, "width_of_hyperbolic_range_eV": 0.0, "absorption_of_a_small_sphere_in_water_um2_per_um3": {"400 to 700 nm": 38, "700 to 1350 nm": 5.8}, "mean_interband_ε2_from_800_to_2500_nm": 4.6}, "structure": {"cell": {"a": 5.155, "b": 15.463, "c": 7.265}, "sites": [["Sr", "2a", 0, 0, 0], ["Ca", "2d", 0, 0, 0.5], ["Ca", "4i", 0, 0.3322, 0], ["Ca", "4j", 0, 0.3334, 0.5], ["Au", "4l", 0, 0.5, 0.2648], ["Au", "8n", 0, 0.1711, 0.2559]], "relaxed_in": "r²SCAN", "starting_structure": "a calculated one from the Alexandria database"}, "ground_state": {"method": "r²SCAN", "program": "dft", "energy_above_hull_meV_per_atom": 49, "magnetic_order": "none"}, "notes_on_the_results": {"notes": ["The free electrons' plasma energy is 6.01 eV (6.0 along a, 6.1 along b and 5.9 along c). The mean ε₁ first rises through zero at 2.35 eV, but with an ε₂ of 5.1 that is too damped to count as a plasmon. The lowest zero that is sharp, or has little loss, is the plasmon at 10.77 eV. By axis, the lowest plasmons are: 7.87 eV (a zero at 2.38 eV is too damped) along a, none under 8 eV (a zero at 2.37 eV is too damped) along b and none under 8 eV (a zero at 2.29 eV is too damped) along c.", "Up to 8 eV, the mean ε₂ of the transitions between bands has local peaks of 9.7 at 2.8 eV, 5.6 at 5.1 eV and 5.0 at 7.4 eV. It is already over 1 at 0.3 eV, the lowest energy that is looked at, so no onset is given. A clear window, in which it stays under 1 just above the plasmon, is looked for only where the plasmon lies under 5 eV.", "At 633 nm, depending on the polarisation, it reflects 60% along a, 61% along b and 58% along c, a contrast of 2 points by the unrounded values.", "Between 0.5 and 5 eV, a small sphere of it in water absorbs with its most prominent peak at 2.02 eV, where its cross-section for each volume is 54 μm² per μm³ and ε is −3.7 + 4.0i for the polarisation that absorbs most. The sphere's plasmon needs ε₁ near −3.5 and a small ε₂.", "From 5.84 eV to 5.95 eV, ε₁ is negative for one polarisation and positive for another, and that is the widest of several such stretches. But to count as hyperbolic it has to be larger in size than ε₂ in both, and no such range is 0.05 eV wide. Within that stretch it comes nearest at 5.90 eV, where ε is 0.06 + 3.5i along a, 0.08 + 3.5i along b and −0.08 + 3.4i along c."]}, "run_times": {"this_property": ["r²SCAN single point with independent-particle optics (12 atoms, 192 k-points, 96-point k-mesh for the optics, 200 bands, k·p interpolation between the k-points): 1.7 min on 4 vCPUs (Intel Xeon)."]}}